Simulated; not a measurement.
{"formula": "LiLuSe2", "space_group": "R-3m", "property": "orbital make-up of the electronic states", "method": {"name": "r²SCAN, with Löwdin's projections of the states", "program": "our DFT code", "known_error": "In our tests on 61 crystals, our DFT code and VASP agreed within 0.05 eV on a centre and 1 point on a share nine times in ten, but another choice of orbitals often changes a share by 10 to 60% of itself, and typically moves a centre by 0.1 eV, or by 0.3 for an early metal's d and 0.7 for a metal's p."}, "notes": ["Our DFT code projects the states on free atoms' orbitals, made orthogonal by Löwdin's method, and our own script averages over energy, so counts and shares are approximate.", "A shell's centre is the mean energy of the middle 80% of its filled states, over all its element's atoms, and its marks are the means around their 10% and 90% points. Its count includes its share of the bonds, so a formally empty shell has one too.", "Energies are from the valence-band top, and states are counted down to −12 eV, or −17 for Lu 5d and Se 4p. A shell may have gaps between its marks, so its centre is a mean and needn't be a level. Weight in a distant band can pull a mark far out, and the centre too.", "The shares of the highest filled and the lowest empty state are means over any states that are degenerate with them. Those within 0.3 eV can differ, since a flatter band nearby can outweigh that state.", "The rest of the states lies in shells that aren't named, such as most elements' outer s, or in no orbital, as between the atoms. Most metals' empty p shells aren't projected on, so their neighbours' counts and shares take in part of that weight.", "The d shell of Lu is wide enough to take in part of the neighbours' states, so its weight in the filled states can be too high.", "r²SCAN puts Lu's filled 4f levels too high, so their centre is too shallow.", "These states are calculated without spin–orbit coupling, which would split Lu 4f and Se 4p.", "The remaining notes are on the crystal's structure and ground state.", "The gap in r²SCAN is typically 20 to 30% too narrow, by our tests."], "caution": "The crystal's structure or ground state is in some doubt; see the notes after the results.", "structure": {"cell": {"a": 3.98, "c": 19.406}, "sites": [["Li", "3a", 0, 0, 0], ["Lu", "3b", 0, 0, 0.5], ["Se", "6c", 0, 0, 0.2492]], "relaxed_in": "r²SCAN", "starting_structure": "a calculated one, made by putting other elements into a structure from the Materials Project or the Crystallography Open Database and relaxing it with the learned potential PET-OMat"}, "values": {"filled_shells": {"Lu 5d": {"electrons_per_atom": 1.9, "centre_eV": null, "lower_mark_eV": null, "upper_mark_eV": -1.3}, "Lu 4f": {"electrons_per_atom": 14.0, "centre_eV": -4.28, "lower_mark_eV": -4.3, "upper_mark_eV": -4.2}, "Se 4p": {"electrons_per_atom": 4.9, "centre_eV": -2.03, "lower_mark_eV": -3.6, "upper_mark_eV": -0.8}}, "shares_within_0.3_eV_of_the_valence_band_top_percent": {"Se 4p": 95, "Lu 5d": 2, "Lu 4f": 1, "the rest": 2}, "shares_within_0.3_eV_of_the_conduction_band_bottom_percent": {"Lu 5d": 81, "Se 4p": 9, "the rest": 9}, "shares_of_the_highest_filled_state_percent": {"Se 4p": 97, "Lu 4f": 1, "the rest": 1}, "shares_of_the_lowest_empty_state_percent": {"Lu 5d": 83, "Se 4p": 8, "the rest": 9}}, "ground_state": {"method": "r²SCAN", "program": "our DFT code", "energy_above_hull_meV_per_atom": 0, "magnetic_order": "none"}, "notes_on_the_results": {"notes": ["Part of Lu 5d lies far down, among the s bands, which pull its lower mark down to −12.1 eV, and can pull its centre too, which comes out at −3.49 eV, so neither is given as a value.", "The remaining notes are on the crystal's structure and ground state.", "Learned potentials relaxed some other structures of this formula and put them higher, and DFT didn't calculate them, so one may still be lower."]}, "run_times": {"this_property": ["Our DFT code, r²SCAN single point with density of states (4 atoms, 8×8×8 k-mesh, 16×16×16 k-mesh for the density of states): 28 s on 4 vCPUs (Intel Xeon)."]}}